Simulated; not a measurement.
{"step": "Ta((CH3)3CN)(N(CH3)2)2(NH3)* → Ta((CH3)3CN)(N(CH3)2)(NH3)* + N(CH3)2*", "face": "ε-TaN(10-11)", "about": "Part of a network of reactions for the thermal atomic layer deposition of TaN on itself. The slab was cut from the crystal at rev-vdW-DF2's lattice (a = 5.210, c = 2.913 Å), and is 9.2 Å thick, with its lowest 58% of atoms held and N outermost. In rev-vdW-DF2 it had the lowest surface energy of 12 endings with the film's own formula, of 4 low-index faces that aren't polar, each in its smallest cell. In rev-vdW-DF2's tests of this slab with Cl, CO and an adatom, a finer k-mesh than the energies' moved an energy of adsorption by up to 0.02 eV (0.7%), a wider cell (where the site was the same) by 0.006 eV (0.3%), and more held layers by 0.03 eV (1.1%), where the percentages are of those energies' mean size. Vibrations are taken on a rigid slab, so by the reduced mass the stretch of a bond to one of its N, other than H's, can be a quarter or more too low. The film is taken to be this form of the crystal, though it may grow in another, or be amorphous.", "method": "Plane-wave PAW DFT in our DFT code. rev-vdW-DF2 made the structures and vibrations, from starts that learned potentials proposed, and r²SCAN+rVV10, optB88-vdW and RPBE are single points on those structures. optB88-vdW is close kin to rev-vdW-DF2, so their agreement shows little, and RPBE has no dispersion, so it binds large fragments too weakly. A star marks what is adsorbed. Each fragment is alone in its cell on a clean face, where a film that grows is crowded and rough. Energies are electronic, with no zero-point energy unless they say so. The slab is Ta84N84, with its lowest 98 atoms held, in a cell of 1.96 nm² by 27.5 Å, with a dipole correction. Its k-mesh is 2×2 shifted for structures and 2×2 shifted for energies, which are extrapolated from a Gaussian smearing of 0.2 eV. Each energy had a search for lower electronic states. rev-vdW-DF2's also tested for a magnet, and the other methods have spin only where it found one. Wavenumbers are with the slab held still, so by the reduced mass the stretch of a bond to one of its atoms is too low, by up to about half where that atom is much the lighter. Reactants and products are each at their lowest found, and apart, from runs that aren't among those timed here. Atoms count as bonded within 1.22 times the sum of their covalent radii plus 0.1 Å, and hollows of different stacking aren't told apart.", "search": "The learned potential PET-MAD began 18 scans and 40 guesses with the bonds half made, and refined the lowest, which it also tried at 24 other places. Another learned potential climbed from 32 copies of the lowest tops. DFT tried 4 of the lowest paths, and a lower one may exist. Moves between sites and conformers are taken to be faster than the step. One calculator jumped between all these structures, which is the likely cause of any warning on its trajectory's energy.", "known_errors": ["Against 15 barriers of small molecules on Ru, Rh, Ir and NiAl, derived from measurements (three are those of functionals that match molecular beams, one of them RPBE), the mean absolute error was 0.41 eV (46% of the mean size) in rev-vdW-DF2, 0.50 (55%) in r²SCAN+rVV10, 0.35 (39%) in optB88-vdW and 0.16 (18%) in RPBE. On average rev-vdW-DF2 put the 7 from the gas 0.56 eV (77%) too low, the 5 splittings on the surface 0.29 eV (31%) too low and the 3 recombinations 0.28 eV (22%) too high. In rev-vdW-DF2, 29 differences between them of over 0.2 eV (0.87 on average) were 58% off, and 86% had the right sign. So rev-vdW-DF2 missed our pass mark (0.2 eV and 25%, with differences under 50% off and 85% right in sign). RPBE met it. Trends between faces are barely tested. No measured case had a halogen, a precursor or a large ligand, or was on Mo or a silicide.", "In all 26 whole reactions that were checked against tabulated enthalpies (of metal halides, carbonyls and RuO₄), all four methods put the way from the gaseous precursor to the film too far uphill, by a mean 1.6 to 1.9 eV a molecule (47% to 57% of the mean size). Their spread doesn't show this error, and how it's shared among the steps is unknown.", "A random 162 steps were searched again on PET-MAD alone, about three times as hard and from another seed. In rev-vdW-DF2 its top was over 0.1 eV lower (about 14% of a typical barrier) in 24, and that much higher in 11. Only 10 of the lower ones were converged saddles that lead to the products, and those were at most 0.5 eV lower.", "As a test of the program alone, VASP made r²SCAN+rVV10 single points on the same structures for 1099 steps of smaller fragments without spin. Its barriers differed from our DFT code's by a mean 0.004 eV (0.6% of their mean size), and by at most 0.03."], "outcome": "The top is a saddle that was converged on DFT's forces, with a negative curvature along its mode. DFT relaxations from its two sides gave the structures before and after it. Those could stop at 0.05 eV/Å, so either may be a shelf and no true minimum.", "top_above_the_reactants_eV": {"rev-vdW-DF2": 0.67, "r²SCAN+rVV10": 0.68, "optB88-vdW": 0.64, "RPBE": 0.79, "range": "0.15 eV, 22% of their mean size (0.04 eV without RPBE)"}, "reaction_energy_eV": {"rev-vdW-DF2": -0.98, "r²SCAN+rVV10": -1.01, "optB88-vdW": -0.97, "RPBE": -0.93, "range": "0.08 eV, 8% of their mean size (0.04 eV without RPBE)", "signs": "agree"}, "rates": {"about": "By transition-state theory, at kT/h over the highest in free energy of the top and the two sides, with no tunnelling, diffusion or count of equivalent paths. Where two fragments meet, a constant is per site, and is to be multiplied by both coverages. The adsorbate's atoms vibrate harmonically on a rigid slab, with imaginary modes and those under 50 cm⁻¹ raised to that, which understates the entropy of what is loosely bound.", "°C": [200, 300, 400], "forward": {"rev-vdW-DF2_zero_point_change_to_the_top_eV": -0.11, "rev-vdW-DF2_prefactor_over_the_top_at_300_°C_per_s": "3.7e+13", "log10_rate_constant_per_s": {"rev-vdW-DF2": [7.5, 8.6, 9.4], "r²SCAN+rVV10": [7.4, 8.6, 9.4], "optB88-vdW": [7.8, 8.9, 9.6], "RPBE": [6.3, 7.6, 8.6], "range": [1.5, 1.3, 1.0], "range_without_RPBE": [0.4, 0.3, 0.2]}}, "backward": {"rev-vdW-DF2_zero_point_change_to_the_top_eV": -0.02, "rev-vdW-DF2_prefactor_over_the_top_at_300_°C_per_s": "2.1e+12", "log10_rate_constant_per_s": {"rev-vdW-DF2": [-5.1, -2.0, 0.1], "r²SCAN+rVV10": [-5.4, -2.3, -0.1], "optB88-vdW": [-4.7, -1.7, 0.4], "RPBE": [-5.8, -2.6, -0.4], "range": [1.1, 0.9, 0.8], "range_without_RPBE": [0.7, 0.6, 0.5]}}}, "in_rev-vdW-DF2": {"apart": {"Ta((CH3)3CN)(N(CH3)2)2(NH3)*": "Ta to 1 N and 3 Ta; H to 1 Ta; N to 1 Ta (×2)", "Ta((CH3)3CN)(N(CH3)2)(NH3)*": "Ta to 1 N and 4 Ta; N to 1 Ta (×2)", "N(CH3)2*": "N to 1 Ta"}, "along_the_path": {"before": {"eV_against_the_top_on_the_structures_mesh": -0.32, "parting_Ta1–N20_Å": 2.33, "bonded": "Ta to 1 N and 3 Ta; N to 1 Ta (×2)"}, "top": {"eV_against_the_top_on_the_structures_mesh": 0.0, "parting_Ta1–N20_Å": 3.22, "bonded": "Ta to 1 N and 3 Ta; N to 1 Ta (×2)"}, "after": {"eV_against_the_top_on_the_structures_mesh": -0.09, "parting_Ta1–N20_Å": 3.95, "bonded": "Ta to 1 N and 3 Ta; N to 1 Ta (×2)"}}, "at_the_top": {"bonds_to_the_slab_Å": {"Ta1–N(s)": [2.13], "Ta1–Ta(s)": [2.78, 3.26, 3.33], "N15–Ta(s)": [2.1], "N20–Ta(s)": [2.09]}, "own_bonds_Å": {"C2–C6": 1.53, "C6–C7": 1.54, "C6–C11": 1.54, "Ta1–N15": 2.0, "C6–N15": 1.5, "C16–N20": 1.46, "N20–C21": 1.47, "Ta1–N29": 2.01, "C25–N29": 1.45, "N29–C30": 1.46, "Ta1–N34": 2.35}, "bader_charge_e": -0.15, "bader_charges_e": {"Ta1": 1.86, "C2": 0.02, "C6": 0.34, "C7": -0.01, "C11": 0.01, "N15": -1.32, "C16": 0.33, "N20": -1.15, "C21": 0.3, "C25": 0.29, "N29": -1.12, "C30": 0.32, "N34": -1.07}, "work_function_eV": {"clean": 4.27, "with_it": 3.02}, "d_band_centre_of_the_bonded_atoms_when_clean_eV": 0.88, "largest_move_of_a_slab_atom_Å": 0.21, "wavenumbers_cm-1": "66i 49 61 69 82 86 105 121 125 138 140 154 155 170 177 201 208 216 220 226 233 245 259 268 271 290 307 309 319 336 345 351 357 398 469 493 506 533 542 593 619 760 884 892 896 916 922 932 1005 1009 1017 1026 1043 1059 1095 1103 1110 1116 1152 1182 1191 1197 1200 1226 1332 1344 1346 1373 1375 1397 1397 1402 1408 1413 1415 1417 1419 1423 1428 1434 1442 1447 1448 1449 1470 1584 1599 2661 2796 2847 2851 2864 2869 2890 2895 2908 2921 2926 2940 2970 2987 2990 2992 3007 3010 3029 3044 3091 3316 3418 3448", "structure_Å": "Ta1 0.00 0.00 1.47; C2 -3.72 -0.99 2.71; H3 -4.41 -0.94 1.86; H4 -3.16 -1.93 2.63; H5 -4.30 -1.01 3.65; C6 -2.78 0.22 2.73; C7 -1.85 0.09 3.95; H8 -2.44 0.03 4.87; H9 -1.16 0.94 4.05; H10 -1.27 -0.85 3.89; C11 -3.64 1.49 2.86; H12 -4.24 1.43 3.78; H13 -4.34 1.57 2.01; H14 -3.05 2.41 2.89; N15 -1.99 0.26 1.45; C16 -0.60 -3.61 2.11; H17 -0.65 -3.36 3.19; H18 -0.70 -4.71 2.02; H19 -1.46 -3.16 1.61; N20 0.66 -3.15 1.54; C21 1.76 -3.69 2.34; H22 1.64 -3.46 3.42; H23 1.78 -4.80 2.27; H24 2.74 -3.33 1.99; C25 2.03 2.14 2.13; H26 2.18 3.15 1.64; H27 2.66 1.38 1.63; H28 2.42 2.30 3.16; N29 0.62 1.80 2.13; C30 -0.16 2.91 2.66; H31 -1.23 2.77 2.47; H32 0.02 3.03 3.75; H33 0.13 3.86 2.17; N34 1.61 -0.75 3.02; H35 1.33 -1.56 3.57; H36 1.87 -0.01 3.67; H37 2.45 -1.02 2.49; Ta(s) 0.23 0.23 -1.29; Ta(s) 1.06 -2.53 -0.42; Ta(s) -2.41 1.15 -0.40; N(s) 1.59 -0.56 0.17"}}, "notes": ["Whatever has over nine atoms other than H is in a wider cell than the rest. Each energy is taken against its own cell's clean slab."], "run_times": ["a search for a fragment's poses with the learned potential PET-MAD (205 atoms): 1,933 s on 16 vCPUs (AMD EPYC).", "a search for a step's saddles with the learned potential PET-MAD (205 atoms): 2,761 s on 16 vCPUs (AMD EPYC).", "rev-vdW-DF2 search for a saddle and its ends in our DFT code, with the learned potential PET-MAD choosing the steps, 2 runs (205 atoms): 2,401 to 9,889 s each on 16 vCPUs (AMD EPYC, Intel Xeon).", "rev-vdW-DF2 relaxation of a slab in our DFT code (168 atoms): 202 s on 16 vCPUs (Intel Xeon).", "a run of our DFT code that needed more memory, 2 runs (168 to 205 atoms): 306 to 312 s each on 16 vCPUs (AMD EPYC).", "rev-vdW-DF2 single point on a slab in our DFT code, with a search for lower electronic states, 2 runs (168 to 205 atoms): 642 to 890 s each on 32 vCPUs (AMD EPYC).", "r²SCAN+rVV10 single point on a slab in our DFT code, with a search for lower electronic states, 2 runs (168 to 205 atoms): 742 to 1,000 s each on 16 vCPUs (AMD EPYC, Intel Xeon).", "optB88-vdW single point on a slab in our DFT code, with a search for lower electronic states, 2 runs (168 to 205 atoms): 496 to 783 s each on 16 vCPUs (Intel Xeon).", "RPBE single point on a slab in our DFT code, with a search for lower electronic states, 2 runs (168 to 205 atoms): 363 to 431 s each on 16 vCPUs (Intel Xeon).", "rev-vdW-DF2 single point on a slab in our DFT code, with a search for lower electronic states (168 atoms): 192 s on 16 vCPUs (AMD EPYC).", "searches for saddles and their ends with a learned potential, and not DFT (205 atoms): 35 s on one shared H100.", "rev-vdW-DF2 force constants of an adsorbate by finite differences in our DFT code, 7 runs (205 atoms): 3,303 to 10,109 s each on 16 vCPUs (Intel Xeon)."]}